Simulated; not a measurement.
{"formula": "ZnCO3", "space_group": "R-3c", "property": "point defect", "of": {"defect": "N on O's site"}, "method": {"name": "HSE06 supercell at one k-point, with the atoms held where r²SCAN left them after a search in PBEsol, and corrected for its size", "program": "VASP 6.6.1, with our DFT code for the band gap and the permittivities, and pydefect 0.10.1 for the correction", "known_error": "Only two deep acceptors' levels were checked, which were 0.06 and 0.13 eV deeper than measured."}, "notes": ["Charges from +1 to −1 were calculated, in a supercell of 110 atoms whose images lie 10.3 Å apart. There, at one mean-value k-point, away from Γ, VASP relaxed eight defect structures with PBEsol, and then, with r²SCAN, the best at each charge that the defect held. A relaxation stops, often at its first step in the second functional, once it is predicted to gain under 4 meV more in the first or 8 meV in the second, and that gain is counted. One that runs out of steps may have up to 50 meV left. The size correction (after Kumagai and Oba) uses a static permittivity of 8.9 to 10.1 by axis.", "Only the nearest neighbours are listed, so longer bonds may be left out.", "The remaining notes are on the crystal's structure and ground state.", "The gap in r²SCAN is typically 20 to 30% too narrow, by our tests."], "caution": "Some of these results are doubtful; see the notes after them.", "structure": {"cell": {"a": 4.65, "c": 14.959}, "sites": [["Zn", "6b", 0, 0, 0], ["C", "6a", 0, 0, 0.25], ["O", "18e", 0.2763, 0, 0.25]], "relaxed_in": "r²SCAN", "starting_structure": "a measured one from the Crystallography Open Database"}, "values": {"host_band_gap_eV": 5.83, "stable_charges": [0, -1], "transition_levels": [{"charges": "0/-1", "above_valence_band_eV": 2.39, "below_conduction_band_eV": 3.43}]}, "ground_state": {"method": "r²SCAN", "program": "our DFT code", "energy_above_hull_meV_per_atom": 0, "magnetic_order": "none"}, "notes_on_the_results": {"notes": ["VASP then ran HSE06 on three of the defect's structures and on the perfect cell, with the atoms held. Those are the states that were stable in r²SCAN or might become so, and the hybrid hasn't tested any other charge. The valence-band top is the perfect cell's highest level, moved by r²SCAN's step from its k-point to the true top, and the gap of 5.8 eV is HSE06's by our DFT code.", "As the Fermi level rises through the gap, the defect's charge goes from 0 to −1. (0/−1) lies 2.39 eV above the valence-band top and 3.43 eV below the conduction-band bottom. No positive state was found to be stable in the gap (though the crossing (+1/0) lies only 0.39 eV inside the valence band).", "Counting from the valence-band top, the study from r²SCAN's energies, in the same gap, has (+1/0) at 0.49 eV; (0/−1) at 2.49 eV.", "At a charge of −1, it has 1 C at 1.28 Å and 2 Zn at 1.95 Å, where O had 1 C at 1.29 Å and 2 Zn at 2.11 Å. At a charge of 0, with one unpaired electron and 73% of the atoms' spin on one N, it has 1 C at 1.32 Å, where O had 1 C at 1.29 Å.", "At a charge of +1, HSE06 leaves a force of 1.5 eV/Å, net of any in the perfect cell, on an atom of a localised state that misses being stable by 0.39 eV, so that state might gain up to some tenths of an eV by relaxing.", "HSE06 often makes so wide a gap too narrow, by a few tenths of an eV or, in the widest, by over 2 eV, so levels may lie further from one edge or both than is given, and one just inside the true gap may be missed.", "The remaining notes are on the crystal's structure and ground state.", "Learned potentials relaxed some other structures of this formula and put them higher, and DFT didn't calculate them, so one may still be lower."]}, "run_times": {"this_property": ["Our DFT code, r²SCAN single point (10 atoms, 100 k-points): 6 s on 4 vCPUs (AMD EPYC).", "Our DFT code, HSE06 single point with band energies (10 atoms, 4×4×4 k-mesh, bands at 2 k-points): 12 s on 16 vCPUs (AMD EPYC).", "Our DFT code, r²SCAN single point with band energies (10 atoms, 200 k-points, bands at 4 k-points): 6 s on 4 vCPUs (AMD EPYC).", "Our DFT code, r²SCAN DFPT Γ-point phonons, permittivity and Born charges with their ground state (10 atoms, 100 k-points, further k-points of its own for the field's response): 12 s on 16 vCPUs (AMD EPYC).", "pydefect, finite-size charge corrections, 10 runs: 2 to 4 s each on 4 vCPUs, summing to 24 s.", "Its runs, timed or not, include those on the perfect crystal, and the semilocal search for the defect's structures."]}}